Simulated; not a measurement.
{"formula": "Na2LiVO4", "space_group": "Pmn2_1", "property": "Bader charges", "method": {"name": "r²SCAN, with Bader's analysis of the density", "program": "our DFT code", "known_error": "In our tests on over 100 crystals, our DFT code's and VASP's mean charges of an element differed by 0.01 e in the median, and by about 0.3 e at most, in perchlorates, where our DFT code's match a calculation with all the electrons."}, "notes": ["A Bader charge is not an oxidation state: in a salt it's usually smaller, and in an alloy it also counts how the atoms share the space.", "Our own script averages the atoms' charges, and gives any maximum of the density on a bond between two like atoms of a non-metal or metalloid to those atoms.", "The remaining notes are on the crystal's structure and ground state.", "In a chromate or an alkali metal's vanadate, the gap in r²SCAN can be too wide, as four were by 15 to 23% in our tests."], "caution": "The crystal's structure or ground state is in some doubt; see the notes after the results.", "structure": {"cell": {"a": 6.536, "b": 6.069, "c": 5.307}, "sites": [["Na", "4b", 0.2459, 0.1758, 0], ["Li", "2a", 0, 0.3501, 0.489], ["V", "2a", 0, 0.6611, 0.9856], ["O", "2a", 0, 0.4094, 0.1291], ["O", "2a", 0, 0.6255, 0.6675], ["O", "4b", 0.2191, 0.8052, 0.0646]], "relaxed_in": "r²SCAN", "starting_structure": "a calculated one from the Alexandria database"}, "values": {"mean_charges_e": {"Na": 0.88, "Li": 0.9, "V": 2.24, "O": -1.22}, "mean_basin_volumes_Å3": {"Na": 8.9, "Li": 3.3, "V": 7.6, "O": 19.1}}, "ground_state": {"method": "r²SCAN", "program": "our DFT code", "energy_above_hull_meV_per_atom": 21, "magnetic_order": "none"}, "notes_on_the_results": {"notes": ["The remaining notes are on the crystal's structure and ground state.", "Another structure of this formula, one from our own calculations in space group Pc, lies 21 meV per atom below the crystal."]}, "run_times": {"this_property": ["Our DFT code, r²SCAN single point with Bader charges (16 atoms, 180 k-points): 45 s on 4 vCPUs (Intel Xeon)."]}}